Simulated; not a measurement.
{"material": "amorphous Si₃N₄", "defect": "interstitial F", "method": "These results are calculated by density functional theory, in the hybrid HSE06 unless a key names another functional. The film is modelled by 6 periodic cells, with no surface, which were chosen from 32 for a low energy, a wide gap and few dangling bonds. First learned NEP potentials quenched them from the melt at about 20 K/ps and a chosen density, with springs against gas molecules, and the learned PET-MAD-S 1.6 annealed those. r²SCAN then aged each by keeping whichever of over 100 local disturbances lowered it, and r²SCAN+rVV10 relaxed it to zero stress. Plain r²SCAN then relaxed its atoms once more. Each site is a random hollow of a cell. The film only relaxes about the defect, and isn't melted or annealed with it, so an impurity that was there during growth may be bonded otherwise. The search can move the defect by a bond or more, and to another place at each charge. Our plane-wave PAW DFT code relaxed each charge at fixed volume and spin, first in r²SCAN (500 eV) from distorted starts and from the neighbouring charges' structures, and then in HSE06 (450 eV) from the best of those, at Γ. Spin–orbit coupling and zero-point motion are left out. Charged cells have Kumagai and Oba's correction, and vertical levels that of Gake et al., both in our own code, with the film's dielectric constants from perturbation theory in r²SCAN, at Γ in one to three of its cells.", "known_error": "In our tests, mostly on vacancies, H and main-group guests in oxides and nitrides, a site's thermodynamic level in HSE06 moved by 0.05 eV in VASP at the same structures (root mean square), by 0.2 in a cell four times as large, and by 0.2 with 60% more starts, which moved a mean of six sites by 0.1. Most hardly moved, and a few by 1 eV or more. Those starts moved HSE06's vertical levels by 0.4 eV, and formation energies in both HSE06 and r²SCAN by 0.2, apart from two sites in Si₃N₄. Where we compared them, HSE06's gaps of such cells lay from about 1.5 eV under measured ones (SiO₂ and AlN) to about 1 over (Nb₂O₅), so whether a level near an edge is in a real film's gap isn't settled.", "check_against_measurements": "We found no measured level of an identified defect in an amorphous nitride. In HSE06, eleven vertical levels in amorphous oxides were 0.9 eV from measured absorption, photoemission and detrapping energies (root mean square), which misses our bar of 0.6, though an absorption also has the attraction that these leave out. The error in a change was 1.2 eV, against 2.1 for predicting none. HSE06's thermodynamic levels in two silicate glasses failed against redox potentials in melts: under 80% of pairs were in order, and changes were worse than predicting none. A melt compensates each charge and these cells don't, and the errors follow the defect's charge, by about 1 eV for each unit.", "definitions": "A level is the Fermi level at which two relaxed charges are equal in energy, whatever barrier lies between them. A vertical level keeps the atoms of its first charge, and has no attraction between electron and hole. Each method's edges are its own highest filled and lowest empty levels of the same cell with nothing added. They can be tail states, and they and the film's own traps can lie on the miscoordinated atoms that a fast quench leaves. U is the level at which a charge gains an electron less that at which it loses one. It is given only at sites where every carrier is on or beside the defect, so its mean needn't be the difference of the mean levels. A carrier counts as spread if under about half of it lies in a sphere of 15 atoms' volume. So small a cell can't hold a shallow, hydrogen-like state. A state with no unpaired electron is spin-restricted. Each method has its own state of each charge, which is the lowest that it found, except that one with a spread carrier has to be 0.7 eV lower to count, and one with a carrier trapped elsewhere 0.5 eV. Charges that weren't tried can be lower, as the film itself can trap further carriers. A bond is any contact within 0.45 Å of the covalent radii's sum that no third atom bridges at over 80°. Formation energies have the Fermi level at the method's own valence edge, and exchange atoms with F₂ molecules. They leave out what the glass itself gained, where undoing the defect shows a gain. An atom's spin or share is that in its Voronoi cell.", "charges_tried": ["0", "−1"], "site": "6 of 6", "place_angstrom": [4.89, 9.24, 5.67], "the_host_cells_atoms_by_number_of_bonds_in_r2scan": {"N": {"2": 1, "3": 60, "4": 3}, "Si": {"4": 46, "5": 2}}, "structure_before_relaxing_made_from_the_r2scan_host": {"lattice_angstrom": [[10.866, -0.088, 0.295], [-0.088, 10.494, 0.04], [0.295, 0.04, 10.724]], "positions_angstrom": {"N1": [0.56, 8.47, 8.02], "N2": [6.77, 1.31, 4.65], "N3": [5.46, 4.02, 6.15], "N4": [11.08, 0.32, 6.67], "N5": [6.6, 5.44, 7.87], "N6": [0.58, 2.93, 6.94], "N7": [1.44, 10.17, 0.39], "N8": [7.88, 6.0, 10.3], "N9": [8.5, 2.17, 2.71], "N10": [9.16, 0.1, 4.57], "N11": [7.4, 5.54, 5.11], "N12": [8.8, 4.0, 6.97], "N13": [10.14, 1.67, 0.5], "N14": [2.56, 9.46, 6.2], "N15": [0.53, 8.18, 5.36], "N16": [10.78, 8.97, 2.85], "N17": [2.85, 3.93, 5.92], "N18": [7.27, 5.29, 2.46], "N19": [3.77, 9.6, 8.88], "N20": [6.74, 8.08, 8.52], "N21": [9.9, 2.83, 4.82], "N22": [2.49, 5.02, 10.79], "N23": [3.82, 8.86, 0.98], "N24": [2.73, 0.16, 2.77], "N25": [8.17, 10.1, 2.03], "N26": [4.64, 6.51, 2.17], "N27": [5.17, 9.72, 3.69], "N28": [9.37, 2.07, 8.68], "N29": [5.74, 4.02, 1.01], "N30": [5.74, 1.39, 2.04], "N31": [5.2, 10.49, 7.02], "N32": [3.22, 2.82, 1.86], "N33": [2.08, 2.42, 10.16], "N34": [2.97, 1.57, 7.5], "N35": [4.16, 4.04, 8.75], "N36": [0.48, 3.46, 2.01], "N37": [10.99, 0.88, 2.86], "N38": [0.36, 0.39, 8.91], "N39": [8.87, 3.8, 0.54], "N40": [10.94, 6.4, 10.22], "N41": [3.0, 8.14, 3.52], "N42": [2.31, 6.0, 8.01], "N43": [2.71, 6.46, 5.18], "N44": [4.73, 4.79, 3.91], "N45": [5.19, 7.09, 4.96], "N46": [8.89, 6.88, 6.83], "N47": [2.33, 7.55, 10.11], "N48": [9.02, 7.32, 1.6], "N49": [9.65, 6.61, 4.09], "N50": [7.03, 9.1, 5.88], "N51": [7.68, 1.71, 10.8], "N52": [6.64, 2.66, 8.36], "N53": [9.05, 9.47, 7.54], "N54": [0.88, 6.53, 1.98], "N55": [0.31, 5.39, 5.89], "N56": [9.08, 8.6, 9.98], "N57": [6.46, 8.27, 0.68], "N58": [6.57, 10.36, 9.38], "N59": [4.82, 1.87, 10.21], "N60": [4.96, 6.52, 9.99], "N61": [7.26, 7.85, 3.43], "N62": [4.25, 1.96, 4.33], "N63": [1.7, 2.18, 4.42], "N64": [8.2, 1.24, 6.52], "Si65": [0.89, 9.34, 6.56], "Si66": [2.95, 9.13, 10.43], "Si67": [10.32, 6.74, 5.67], "Si68": [1.88, 3.47, 0.88], "Si69": [6.73, 0.32, 6.06], "Si70": [2.07, 5.41, 6.33], "Si71": [3.76, 9.37, 2.68], "Si72": [5.75, 5.49, 5.22], "Si73": [10.85, 1.45, 8.01], "Si74": [4.27, 3.53, 5.05], "Si75": [6.41, 1.53, 9.67], "Si76": [9.79, 2.87, 1.7], "Si77": [5.62, 3.99, 7.84], "Si78": [1.17, 6.35, 0.41], "Si79": [3.48, 2.45, 9.13], "Si80": [1.11, 10.22, 2.11], "Si81": [9.62, 10.22, 3.07], "Si82": [3.46, 5.54, 9.41], "Si83": [9.39, 6.96, 10.65], "Si84": [1.24, 7.14, 8.8], "Si85": [5.44, 9.52, 8.44], "Si86": [6.53, 6.42, 9.26], "Si87": [8.01, 6.3, 3.68], "Si88": [8.48, 1.75, 4.43], "Si89": [5.54, 5.07, 2.37], "Si90": [2.92, 1.78, 3.28], "Si91": [7.44, 4.7, 0.83], "Si92": [7.69, 8.43, 1.91], "Si93": [6.12, 8.46, 4.52], "Si94": [4.84, 7.47, 0.77], "Si95": [11.19, 2.34, 3.77], "Si96": [7.95, 5.44, 6.74], "Si97": [9.18, 2.37, 10.31], "Si98": [10.43, 7.3, 2.68], "Si99": [4.79, 2.54, 1.08], "Si100": [10.35, 3.78, 6.24], "Si101": [3.87, 6.66, 3.83], "Si102": [8.17, 2.56, 7.61], "Si103": [7.41, 8.99, 9.97], "Si104": [7.93, 8.29, 7.11], "Si105": [7.45, 1.14, 1.7], "Si106": [10.16, 9.35, 8.9], "Si107": [2.25, 8.09, 5.03], "Si108": [3.48, 10.44, 7.3], "Si109": [5.49, 0.96, 3.66], "Si110": [2.04, 2.47, 6.17], "Si111": [0.99, 1.05, 10.33], "Si112": [9.46, 0.06, 6.2], "F113": [4.89, 9.24, 5.67]}}, "gap_in_hse06_ev": 3.91, "gap_in_r2scan_ev": 3.02, "levels": [{"charges": "0/−1", "above_valence_edge_in_hse06_ev": 0.5, "below_conduction_edge_in_hse06_ev": 3.42, "above_valence_edge_in_r2scan_ev": -0.01, "notes_on_hse06": ["Here a carrier lies mainly on the film's atoms beyond the defect's first neighbours at charge 0, in a trap that the film has anyway or that the defect made."]}], "states_in_hse06": [{"charge": "0", "unpaired_electrons": 1, "carriers": "some trapped elsewhere in the film", "lowest_of_the_charges_tried_at_fermi_levels": "below 0.50 eV", "formation_energy_in_hse06_ev": -2.53, "formation_energy_in_r2scan_ev": -2.87, "bonds_of_the_added_F": "Si at 1.63 Å", "atoms_with_most_spin": [{"atom": "N54", "spin": 0.77, "from_the_added_atom_angstrom": 6.5, "bonds": "Si at 1.68, Si at 1.70 Å"}], "unpaired_electrons_tried_in_either_method": [1], "starts": {"HSE06": 2, "r²SCAN": 22}, "largest_force_ev_per_angstrom": 0.008, "relaxed_positions_of_atoms_that_moved_over_0.15_angstrom": {"N19": [3.69, 9.77, 8.93], "N20": [6.92, 7.97, 8.57], "N58": [6.45, 10.24, 9.29], "Si85": [5.31, 9.31, 8.28], "F113": [4.74, 8.01, 7.49]}}, {"charge": "−1", "unpaired_electrons": 0, "lowest_of_the_charges_tried_at_fermi_levels": "above 0.50 eV", "formation_energy_in_hse06_ev": -2.04, "formation_energy_in_r2scan_ev": -2.88, "correction_included_in_hse06_ev": 0.14, "bonds_of_the_added_F": "Si at 1.63 Å", "unpaired_electrons_tried_in_either_method": [0], "starts": {"HSE06": 1, "r²SCAN": 12}, "largest_force_ev_per_angstrom": 0.033, "relaxed_positions_of_atoms_that_moved_over_0.15_angstrom": {"N19": [3.69, 9.78, 8.93], "N20": [6.93, 7.97, 8.57], "N58": [6.46, 10.24, 9.29], "Si85": [5.31, 9.32, 8.29], "F113": [4.74, 8.01, 7.5]}}]}